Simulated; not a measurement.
{"formula": "Na2GdF6", "space_group": "P321", "property": "refractive index and optical absorption", "method": {"name": "r²SCAN by independent particles, moved to HSE06's gap, without excitons, local fields, phonons or spin–orbit coupling", "program": "dft", "known_error": "Our tests don't cover a spectrum that fails its checks."}, "notes": ["The remaining notes are on the crystal's structure and ground state.", "r²SCAN can choose the wrong magnetic order, or give one to a crystal that really has none."], "caution": "Some of these results are doubtful; see the notes after them.", "structure": {"cell": {"a": 6.003, "c": 7.226}, "sites": [["Na", "2d", "1/3", "2/3", 0.449], ["Na", "2d", "1/3", "2/3", 0.9773], ["Gd", "2c", 0, 0, 0.254], ["F", "3e", 0.7502, 0, 0], ["F", "3f", 0.7435, 0, 0.5], ["F", "6g", 0.0151, 0.3873, 0.2336]], "relaxed_in": "r²SCAN", "starting_structure": "a guess, made by putting other elements into another crystal's structure, and relaxing or resizing it with learned potentials"}, "values": {"refractive_index_at_589_nm": null, "onset_of_direct_absorption_at_1_per_μm_eV": null}, "ground_state": {"method": "r²SCAN", "program": "dft", "energy_above_hull_meV_per_atom": 73, "magnetic_order": "antiferromagnetic"}, "notes_on_the_results": {"notes": ["The unshifted direct gap is under 0.15 eV. The dipoles grow as one over that gap, and a shift doesn't shrink them, so the absorption near the edge can be far too high. So none of the figures in these notes is given as a value.", "Optical spectrum by independent particles, in the DFT code with r²SCAN, without excitons, local fields, phonons or spin–orbit coupling. Every transition is moved up by 0.45 eV, which makes the least direct gap 0.51 eV, as in HSE06. That is also its band gap, to within 0.02 eV.", "The transition across r²SCAN's least direct gap is forbidden or nearly so: its Kane energy 2|p|²/m is under 0.01 eV. No transition at that point up to 3.0 eV higher has a mean Kane energy of 1 eV.", "Averaged over polarisations, absorption reaches 1 per μm (10⁴ cm⁻¹) at 0.51 eV, which is 0.01 eV above the band gap of 0.50 eV, and 10 per μm at 0.68 eV. At 589 nm (2.10 eV) it is 9.6 per μm.", "Up to 8 eV, the mean ε₂, smoothed by 0.1 eV, has peaks of 28 at 0.7 eV and 0.36 at 7.6 eV.", "With the ions held, the mean permittivity is 12.28 in the static limit, for a long-wave index of 3.50 and a birefringence of 0.948. At 589 nm the mean refractive index is 0.41 (0.60 across c and 0.14 along c), with a birefringence of 0.459. That photon's energy lies above the direct gap, so the index there is the real part of a complex one, and can change fast with the wavelength. The mean index rises by 0.6569 from 656 to 486 nm, for an Abbe number of -0.9, which doesn't count, since the crystal absorbs at or near those wavelengths.", "Sunlight (AM1.5G) offers 66.7 mA/cm² above the band gap of 0.50 eV, of which a film 500 nm thick on a mirror, with no reflection at its front, absorbs 62.9. With only the radiative loss of a perfect absorber with that gap, the film's efficiency would be 14.0%.", "The shift exceeds the gap that it corrects, so the strength of the absorption near the edge is uncertain. In a magnet one shift for all transitions is crude, and those within an ion's own shell, which colour many such crystals, are missing. r²SCAN misplaces the f levels of Gd, so the transitions from or to them are unreliable.", "The remaining notes are on the crystal's structure and ground state.", "The crystal's relaxation began in space group P321 with 9 atoms in the primitive cell, and didn't keep that symmetry.", "The pattern of the opposed spins is in doubt, since the order that was lowest in rougher runs seems to lack a change of structure by which the ground state gained.", "Against the structure on which the magnetic orders were first compared, the lowest one's relaxation shifts atoms by up to 0.14 Å.", "In r²SCAN, a gap as narrow as this crystal's is often half the real one, or less."]}, "run_times": {"this_property": ["HSE06 single point with band energies, 3 runs (36 atoms, 36 k-points, spin-polarised): from 4.2 min (bands at 7 k-points) to 5.1 min (bands at 11 k-points) on 32 vCPUs (Intel Xeon), summing to 15 min.", "PBEsol+U single point, 2 runs (36 atoms, 9 k-points, spin-polarised): 19 to 29 s each on 4 vCPUs (Intel Xeon).", "PBEsol+U search for the lowest filling of the orbitals (36 atoms, 9 k-points, spin-polarised, light settings): 2.8 min on 4 vCPUs (Intel Xeon).", "r²SCAN single point with independent-particle optics (36 atoms, 288 k-points, 304 bands, k·p interpolation between the k-points, spin-polarised): 5.6 min on 16 vCPUs (Intel Xeon).", "r²SCAN single point with independent-particle optics (36 atoms, 288 k-points, 1 k-point for the optics, 89 empty bands, spin-polarised): 4.8 min on 16 vCPUs (Intel Xeon).", "Together these used 11 vCPU-hours."]}}